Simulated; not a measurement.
{"formula": "SbH3C2O4F6", "space_group": "Cc", "property": "band gap", "method": {"name": "HSE06, without phonons or spin–orbit coupling, but for the values that name the coupling", "program": "dft", "known_error": "In our tests on crystals of molecules or rare-gas atoms, HSE06's gap was 2 to 4.6 eV narrower than our G₀W₀'s and 3.8 narrower than one measured band gap, though 0.3 above one edge of absorption."}, "notes": ["The change that spin–orbit coupling makes to the gap is from HSE06 made self-consistent with it.", "Coordinates of k are in the reciprocal axes of the conventional cell."], "values": {"band_gap_eV": 5.27, "gap_type": "indirect", "valence_top_at": "Γ", "conduction_bottom_at": "zone-boundary point k = (1, 0, 0)", "least_direct_gap_eV": 5.34, "least_direct_gap_at": "Γ", "band_gap_with_spin_orbit_eV": 5.27, "least_direct_gap_with_spin_orbit_eV": 5.34}, "structure": {"cell": {"a": 12.67, "b": 8.853, "c": 8.353, "beta": 132.27}, "sites": [["Sb", "4a", 0, 0.1426, 0], ["H", "4a", 0.1135, 0.4903, 0.0284], ["H", "4a", 0.2402, 0.1383, 0.9564], ["H", "4a", 0.3218, 0.2502, 0.6117], ["C", "4a", 0.1776, 0.3362, 0.7052], ["C", "4a", 0.2773, 0.2009, 0.7823], ["O", "4a", 0.1162, 0.3504, 0.7677], ["O", "4a", 0.1749, 0.4204, 0.574], ["O", "4a", 0.295, 0.1093, 0.9142], ["O", "4a", 0.3431, 0.1754, 0.7198], ["F", "4a", 0.0097, 0.3568, 0.0025], ["F", "4a", 0.0987, 0.1425, 0.2969], ["F", "4a", 0.1785, 0.1268, 0.0733], ["F", "4a", 0.3271, 0.3416, 0.4442], ["F", "4a", 0.3967, 0.357, 0.2028], ["F", "4a", 0.49, 0.4294, 0.9955]], "relaxed_in": "r²SCAN+rVV10", "starting_structure": "a calculated one from the Materials Project"}, "ground_state": {"method": "r²SCAN+rVV10", "program": "dft", "energy_above_hull_meV_per_atom": 72, "band_gap_eV": 3.83, "band_gap_with_spin_orbit_eV": 3.83, "magnetic_order": "none"}, "run_times": {"this_property": ["HSE06 single point with band energies (32 atoms, 16 k-points, bands at 5 k-points): 38 s on 16 vCPUs (Intel Xeon).", "HSE06 single point (32 atoms, 16 k-points): 29 s on 16 vCPUs (Intel Xeon).", "HSE06+SOC single point (32 atoms, 16 k-points): 4.7 min on 16 vCPUs (Intel Xeon).", "Together these used 93 vCPU-minutes."]}}